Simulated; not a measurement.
{"property": "core-level binding energies and their shifts (XPS)", "surface": "bare W(110)", "species": "MeSO3H (methanesulfonic acid), adsorbed whole. 1 of its O is bonded to 1 W of the surface.", "structure_from": "r²SCAN+rVV10 in our DFT code relaxed it, after a search with a learned potential. It's the lowest structure found in which the adsorbate stays whole, but the search also met a lower product of a reaction. In that functional it lies at -1.20 eV from the clean slab and the free adsorbate.", "series": ["Core levels after adsorption of MeSO3H on the close-packed faces of bare metals, changing the metal", "Core levels after adsorption of MeSO3H on the metals, nitrides and oxides that meet in selective deposition, changing the surface"], "slab": "The slab was cut from the bulk crystal, with 4 atomic layers. The lowest 2 are held at the bulk's places. Here its cell has 64 W, C, S, 3 O and 4 H in all, on 1.13 nm², which makes 0.88 of the added species per nm².", "definition": "A binding energy is the energy that takes one electron out of that atom's core shell, with the other electrons relaxed and the nuclei held, as in the main line of an X-ray photoelectron spectrum (XPS). It counts from the Fermi level. For a shift from a gas, the clean face's work function is added. A shift is this line less the other, so that a positive one is a higher binding energy. Its initial-state part is the change in the depth of the shell's Kohn–Sham level without a hole, and its final-state part is the rest, which is negative where the hole is better screened. Satellites, multiplets and vibrations are left out.", "method": "Plane-wave PAW DFT in VASP 6.6.1, in r²SCAN, RPBE and PBEsol, all on that one structure, with a cutoff of 450 eV, real-space projectors, Gaussian smearing of 0.15 eV, a Γ-centred 3×3 mesh, and the Coulomb kernel cut off across the vacuum. The PAW files are W_sv_GW, C, S_GW, O and H. Each energy is the difference of two self-consistent total energies, with and without the hole (ΔSCF). The hole is spherical and has no spin, and the rest of the core is frozen. The runs have no spin. The electron goes to the Fermi level. Our own classical correction, for a charge and its mirror image with the calculated dipole, takes out the repulsion of the hole's periodic images. Charges are Bader's, from critic2, and count the hole's own. They're only a rough guide to a shift, since a hole makes its atom's basin swell, and the border between two atoms of one element moves easily. So a species' gain of Bader electrons overstates what the hole draws from the slab, most of all where its atom is bonded to the surface. A bond here is a distance within about 0.4 Å of the sum of two covalent radii.", "scale": "The calculation gives only differences, so each functional is made to match one measured line of each element, which no shift depends on: O 1s at 539.9 eV in H2O gas (as given by Ozaki et al., 2016); S 2p3/2 at 170.2 eV in H2S gas (as given by Jolly, 1980); C 1s at 290.84 eV in CH4 gas (as given by Wang and Chong, 2025); W 4f7/2 at 31.4 eV from the Fermi level in tungsten (as given by the X-Ray Data Booklet).", "known_errors": "Our lab check was on faces of metals, clean and with atoms or small molecules. r²SCAN missed 19 measured shifts of the substrate's own top atoms by 0.07 eV on average, or 20% of their mean size (RPBE by 0.06 eV and PBEsol by 0.06 eV), and by 0.1 at most, and had the right sign in 15 of the 15 of 0.2 eV or more. It missed 34 binding energies by 0.20 eV on average, or 0.05% (RPBE by 0.26 eV and PBEsol by 0.27 eV), and by 0.7 at most. In a change of those from one species or surface to another it missed by 0.29 eV, or 23% of the changes' mean size. That met our own marks. It had no case like this one, with such a species on this sort of substrate, so these values' errors may be larger. On the molecules by which we chose the PAW files, r²SCAN's shifts differed on average from those of all-electron PySCF, whose whole core relaxes, by 0.03 eV for O (2%; 8 molecules; 0.05 eV in the final-state part alone), 0.29 eV for S (6%; 6 molecules; 0.05 eV in the final-state part alone), 0.05 eV for C (1%; 10 molecules; 0.03 eV in the final-state part alone) and 0.07 eV for W (1%; 4 molecules; 0.03 eV in the final-state part alone). In tests on Al, Cu or Ru, a line moved by 0.02 eV on average and 0.07 at most with the holes twice as far apart, at the same coverage (6 holes, in PBEsol); by 0.01 eV on average and 0.02 at most with a finer k-mesh (6 holes, in PBEsol); by 0.04 eV on average and 0.14 at most with a cutoff of 600 eV and exact projectors (6 holes, in r²SCAN). At the top of a tall species the holes' distance moved one by 0.11 eV. No thicker slab of a metal was tested. No shift of a surface species from a free molecule was checked against measurements, and such a one also has the error of the face's vacuum level. The lines are for this coverage, and include the field of the species in the other cells. In three PBEsol tests outside metals, a quarter of the coverage moved a line by 0.14 to 0.37 eV, or 14 to 27% of the species' change to the vacuum level. A line also depends on its structure: bonds 0.02 Å shorter moved one molecule's Hf 4f by 0.22 eV.", "substrate": {"about": "Its own lines are of a hole in a supercell of 64 atoms of the bulk crystal, at the slab's calculated lattice. The scales' crystals have lattices of their own, so even a pure metal's line can differ a little from the one that sets its scale.", "binding_energy_eV": {"W 4f7/2": {"r²SCAN": 31.39, "RPBE": 31.39, "PBEsol": 31.39}}, "clean_face's_work_function_eV": {"r²SCAN": 4.92, "RPBE": 4.68, "PBEsol": 4.92}, "work_function_with_the_species_in_r²SCAN_eV": 4.63}, "lines": [{"line": "O 1s", "atom": "O1", "which_is": "O in MeSO3H, bonded to S, and to W of the surface", "atoms_like_it_with_itself": 1, "bond_lengths_ang": {"S": [1.48], "surface W": [2.15]}, "height_over_the_clean_face's_outermost_heavy_atom_ang": 2.3, "binding_energy_eV": {"r²SCAN": 532.63, "RPBE": 532.58, "PBEsol": 532.68}, "shifts": [{"from": "free MeSO3H's O bonded to S (the one at 538.48 eV in r²SCAN, 1.43 Å from its heavy neighbour)", "eV": {"r²SCAN": -0.93, "RPBE": -1.11, "PBEsol": -0.97}, "initial-state_part_in_r²SCAN_eV": 1.84, "final-state_part_in_r²SCAN_eV": -2.77}], "in_r²SCAN": {"bader_charge_without_and_with_the_hole_e": [-1.37, -0.81], "species'_gain_of_bader_electrons_with_the_hole": 0.35, "correction_for_the_hole's_images_already_included_eV": -0.05}}, {"line": "S 2p3/2", "atom": "S2", "which_is": "S in MeSO3H, bonded to 3 O and C", "atoms_like_it_with_itself": 1, "bond_lengths_ang": {"O": [1.42, 1.48, 1.55], "C": [1.76]}, "height_over_the_clean_face's_outermost_heavy_atom_ang": 3.5, "binding_energy_eV": {"r²SCAN": 168.85, "RPBE": 168.57, "PBEsol": 168.44}, "shifts": [{"from": "free MeSO3H's S bonded to 3 O and C", "eV": {"r²SCAN": -1.1, "RPBE": -1.27, "PBEsol": -1.19}, "initial-state_part_in_r²SCAN_eV": 1.32, "final-state_part_in_r²SCAN_eV": -2.42}], "in_r²SCAN": {"bader_charge_without_and_with_the_hole_e": [3.15, 2.27], "species'_gain_of_bader_electrons_with_the_hole": 0.52, "correction_for_the_hole's_images_already_included_eV": -0.07}}, {"line": "C 1s", "atom": "C3", "which_is": "C in MeSO3H, bonded to 3 H and S", "atoms_like_it_with_itself": 1, "bond_lengths_ang": {"H": [1.09, 1.09, 1.09], "S": [1.76]}, "height_over_the_clean_face's_outermost_heavy_atom_ang": 3.8, "binding_energy_eV": {"r²SCAN": 285.86, "RPBE": 285.84, "PBEsol": 285.76}, "shifts": [{"from": "free MeSO3H's C bonded to 3 H and S", "eV": {"r²SCAN": -1.36, "RPBE": -1.49, "PBEsol": -1.42}, "initial-state_part_in_r²SCAN_eV": 0.79, "final-state_part_in_r²SCAN_eV": -2.15}], "in_r²SCAN": {"bader_charge_without_and_with_the_hole_e": [-0.23, -1.2], "species'_gain_of_bader_electrons_with_the_hole": 0.41, "correction_for_the_hole's_images_already_included_eV": -0.11}}, {"line": "O 1s", "atom": "O4", "which_is": "O in MeSO3H, bonded to H and S", "atoms_like_it_with_itself": 1, "bond_lengths_ang": {"H": [1.03], "S": [1.55]}, "height_over_the_clean_face's_outermost_heavy_atom_ang": 3.2, "binding_energy_eV": {"r²SCAN": 533.21, "RPBE": 533.13, "PBEsol": 533.17}, "shifts": [{"from": "free MeSO3H's O bonded to H and S", "eV": {"r²SCAN": -2.17, "RPBE": -2.3, "PBEsol": -2.17}, "initial-state_part_in_r²SCAN_eV": 0.77, "final-state_part_in_r²SCAN_eV": -2.94}], "in_r²SCAN": {"bader_charge_without_and_with_the_hole_e": [-1.31, -0.81], "species'_gain_of_bader_electrons_with_the_hole": 0.62, "correction_for_the_hole's_images_already_included_eV": -0.06}}, {"line": "O 1s", "atom": "O5", "which_is": "O in MeSO3H, bonded to S", "atoms_like_it_with_itself": 1, "bond_lengths_ang": {"S": [1.42]}, "height_over_the_clean_face's_outermost_heavy_atom_ang": 4.7, "doubt": "The hole draws much of an electron from the slab, although it lies over 4 Å above the surface. That state may be weak in a spectrum, whose main line would then lie higher.", "binding_energy_eV": {"r²SCAN": 532.56, "RPBE": 532.51, "PBEsol": 532.53}, "shifts": [{"from": "free MeSO3H's O bonded to S", "eV": {"r²SCAN": -0.92, "RPBE": -1.09, "PBEsol": -1.03}, "initial-state_part_in_r²SCAN_eV": 1.1, "final-state_part_in_r²SCAN_eV": -2.02}], "in_r²SCAN": {"bader_charge_without_and_with_the_hole_e": [-1.29, -0.75], "species'_gain_of_bader_electrons_with_the_hole": 0.46, "correction_for_the_hole's_images_already_included_eV": -0.15}}, {"line": "W 4f7/2", "atom": "W6", "which_is": "surface W bonded to 10 W, and to O of the species", "atoms_like_it_with_itself": 1, "bond_lengths_ang": {"W": "2.76 to 3.20", "species O": [2.15]}, "height_over_the_clean_face's_outermost_heavy_atom_ang": 0.1, "binding_energy_eV": {"r²SCAN": 31.5, "RPBE": 31.49, "PBEsol": 31.5}, "shifts": [{"from": "the substrate's own line", "eV": {"r²SCAN": 0.11, "RPBE": 0.1, "PBEsol": 0.11}, "initial-state_part_in_r²SCAN_eV": 0.31, "final-state_part_in_r²SCAN_eV": -0.2}], "in_r²SCAN": {"bader_charge_without_and_with_the_hole_e": [0.28, -0.28], "correction_for_the_hole's_images_already_included_eV": 0.0}}], "agreement_of_the_functionals": {"shifts_whose_sign_they_agree_on": 5, "shifts_whose_sign_they_disagree_on": 0, "other_shifts_within_0.1_eV_of_zero_in_one_or_more": 1, "their_mean_span": "0.13 eV, or 12% of the shifts' mean size"}, "clean_face's_top_atoms'_binding_energies_in_r²SCAN_eV": ["W bonded to 10 W, 0.0 Å deep: 31.16", "W bonded to 14 W, 2.2 Å deep: 31.40"], "structure": {"about": "In Å, with z along the outward normal. The atoms with lines are numbered, and the rest of the species and the slab's nearest atoms follow.", "cell_ang": [[10.951, 0.0, 0.0], [-3.65, 10.325, 0.0], [0.0, 0.0, 22.0]], "atoms": ["O1 0.00 0.00 0.00", "S2 0.56 0.64 1.21", "C3 -0.36 2.11 1.48", "O4 2.00 1.12 0.89", "O5 0.57 -0.17 2.38", "W6 0.10 0.09 -2.15", "H 0.06 2.60 2.36", "H -1.39 1.83 1.64", "H -0.26 2.75 0.60", "H 2.12 1.28 -0.12", "W 2.86 0.11 -2.31", "W 1.94 2.69 -2.30", "W 1.01 -2.51 -2.31", "W -0.80 2.69 -2.32", "W -2.65 0.08 -2.31", "W 1.02 1.38 -4.46", "W -0.81 -1.20 -4.46", "W -1.71 1.37 -4.45", "W -1.73 -2.51 -2.31", "W 1.91 -1.19 -4.45"]}, "run_times": ["the ground state of a slab in VASP, in PBEsol and then RPBE and then r²SCAN (73 atoms): 6,165 s on 16 vCPUs (AMD EPYC).", "a core hole of a slab in VASP, in PBEsol and then RPBE and then r²SCAN, 6 runs (73 atoms): 3,816 to 8,629 s each on 16 vCPUs (AMD EPYC)."]}